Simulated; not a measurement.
{"formula": "Hf4C2SbP", "space_group": "P-6m2", "property": "plasma frequency and Fermi velocity", "method": {"name": "r²SCAN", "program": "The DFT code and BoltzTraP2 26.3.1", "known_error": "In our tests on 28 metals, its plasma frequencies missed the measured ones by 13% in the median and were mostly too high, most of all in the magnets Fe and FeSn, at 1.7 and 2.6 times the measured."}, "notes": ["BoltzTraP2 interpolated the bands from 300 irreducible k-points. The sums over the Fermi surface are at 300 K, without spin–orbit coupling. The plasma frequency is Drude's, unscreened. All electrons are taken to have one mean free path λ, which isn't calculated. Correlations that make electrons heavier are left out."], "structure": {"cell": {"a": 3.409, "c": 12.893}, "sites": [["Hf", "2g", 0, 0, 0.3644], ["Hf", "2h", "1/3", "2/3", 0.1741], ["C", "2i", "2/3", "1/3", 0.2668], ["Sb", "1a", 0, 0, 0], ["P", "1d", "1/3", "2/3", 0.5]], "relaxed_in": "r²SCAN", "starting_structure": "a calculated one from the Open Quantum Materials Database"}, "values": {"plasma_frequency_eV": 3.47, "rms_fermi_velocity_1e5_m_per_s": 3.93, "resistivity_times_mean_free_path_1e-16_ohm_m2": 17.8, "lowest_plasma_frequency_eV": 1.19, "highest_plasma_frequency_eV": 4.17, "resistivity_times_mean_free_path_along_best_axis_1e-16_ohm_m2": 12.6, "resistivity_times_mean_free_path_along_worst_axis_1e-16_ohm_m2": 105}, "ground_state": {"method": "r²SCAN", "program": "dft", "energy_above_hull_meV_per_atom": 62, "magnetic_order": "none"}, "notes_on_the_results": {"notes": ["The plasma frequency is 4.17 eV in the ab plane and 1.19 along c, with a root mean square of 3.47. On their own k-mesh, these sums have 0.49 states per eV and atom at the Fermi level.", "The resistivity times λ is 12.6 × 10⁻¹⁶ Ω m² in the ab plane and 105 along c, with a harmonic mean of 17.8."]}, "run_times": {"this_property": ["r²SCAN single point with band energies, 2 runs (8 atoms, 432 k-points): 27 s (bands at 72 k-points) and 34 s (bands at 120 k-points) on 4 vCPUs (AMD EPYC).", "r²SCAN single point with band energies, 3 runs (8 atoms, 432 k-points): from 17 s (bands at 300 k-points) to 19 s (bands at 320 k-points) on 16 vCPUs (AMD EPYC), summing to 54 s.", "BoltzTraP2, band interpolation and Boltzmann transport, 3 runs (8 atoms, 7 bands): from 6 s (72 irreducible k-points) to 7 s (300 irreducible k-points) on 4 vCPUs (AMD EPYC), summing to 19 s.", "Together these used 20 vCPU-minutes."]}}